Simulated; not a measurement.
{"formula": "MgRu2Sn", "space_group": "Fm-3m", "property": "relaxed structure and formation energy", "method": {"name": "r²SCAN", "program": "dft", "known_error": "On alloys and other crystals with few anions or none in our tests, it missed measured formation enthalpies by 0.05 eV per atom and volumes by 1.5% on average. Its competing phases and elements may have used any of our builds. Put on one zero, their energies agreed within 0.13 meV per atom in nine of ten, but about one magnetic run in fifty ended in another state."}, "notes": ["A learned potential took the relaxation's first steps, and DFT finished it. No distortion of lower symmetry was looked for, except any that an order of spins or orbitals brings, so the crystal may be unstable against one.", "The values with spin–orbit coupling rest on a further run, with no atom moved and the spins started along c. All the others leave it out.", "The hull is built from a list of measured and predicted phases of these elements, in the same method. Most of those were relaxed by a learned potential and then loosely by DFT, which in a few left the potential's cell as it was.", "In our tests the cohesive energies of 22 transition metals missed by 0.4 eV per atom on average, and a compound carries its elements' errors in proportion.", "The states at the Fermi level are averaged over about 0.1 eV.", "The formation energy is relative to hcp Mg, hcp Ru and grey Sn.", "Our list of phases has no other structure of this formula, so none was compared.", "The relaxed crystal is itself among the listed phases, one from the Materials Project.", "r²SCAN puts grey tin, the reference for Sn, about 0.1 eV per atom too far below white tin, the metal (against the real difference in Mehl et al., arXiv:2010.07168). So a metal's formation energy can be about 0.1 eV too high for each Sn atom, as our fit to measured intermetallics also finds, with a wide scatter. That changes its energy above the hull only where elemental Sn is a competing phase."], "caution": "Some of these results are doubtful; see the notes after them.", "structure": {"cell": {"a": 6.289}, "sites": [["Mg", "4a", 0, 0, 0], ["Ru", "8c", 0.25, 0.25, 0.25], ["Sn", "4b", 0.5, 0.5, 0.5]], "relaxed_in": "r²SCAN", "before_relaxation": {"source": "a calculated one from the Open Quantum Materials Database", "space_group": "Fm-3m", "cell": {"a": 6.341}, "sites": [["Mg", "4a", 0, 0, 0], ["Ru", "8c", 0.25, 0.25, 0.25], ["Sn", "4b", 0.5, 0.5, 0.5]]}}, "values": {"formation_energy_eV_per_atom": -0.12, "energy_above_hull_meV_per_atom": 41, "cohesive_energy_eV_per_atom": 4.51, "band_gap_eV": 0.0, "states_at_fermi_level_per_eV_per_atom": 0.84, "unenhanced_sommerfeld_coefficient_mJ_per_K2_per_mol_of_atoms": 1.98, "density_g_per_cm3": 9.22, "volume_Å3_per_atom": 15.55, "magnetic_order": "ferromagnetic", "kind_of_order_is_decided_in_this_method": false, "net_moment_μB_per_formula_unit": 0.54, "formation_energy_with_spin_orbit_eV_per_atom": -0.118, "band_gap_with_spin_orbit_eV": 0.0, "states_at_fermi_level_with_spin_orbit_per_eV_per_atom": 0.86, "dimensions_of_bonding": 3, "is_polar": false, "nearest_neighbours_Å": {"Mg–Ru": 2.72, "Ru–Sn": 2.72}, "neighbours": {"Mg": "8 Ru at 2.72 Å and 6 Sn at 3.14 Å", "Ru": "4 Mg at 2.72 Å, 4 Sn at 2.72 Å and 6 Ru at 3.14 Å", "Sn": "8 Ru at 2.72 Å and 6 Mg at 3.14 Å"}, "lowest_mixture_of_other_formulas": [{"formula": "MgRuSn", "space_group": "P4/nmm", "share_of_atoms": 0.75, "formation_energy_eV_per_atom": -0.215, "structure_is_from": "OQMD"}, {"formula": "Ru", "share_of_atoms": 0.25}], "energy_above_that_mixture_meV_per_atom": 41}, "notes_on_the_results": {"notes": ["The magnetic order is undecided, since the lowest states are too close to rank with confidence. DFT often gives a metal weak moments that the real one lacks, so this one's may not be real."]}, "run_times": {"relaxation_and_ground_state": ["The learned potential PET-MAD, first guess at the structure, which DFT may not use (4 atoms): 12 s on 4 vCPUs (Intel Xeon).", "r²SCAN single point, 16 runs: from 4 s (4 atoms, 9×9×9 k-mesh, light settings) to 16 s (8 atoms, 512 k-points, spin-polarised, light settings) on 4 vCPUs (AMD EPYC), summing to 2.5 min.", "r²SCAN relaxation, 3 runs (4 atoms): from 8 s (9×9×9 k-mesh, 5 steps) to 13 s (15×15×15 k-mesh, 5 steps) on 4 vCPUs (AMD EPYC), summing to 31 s.", "r²SCAN relaxation, 2 runs (4 atoms, 15×15×15 k-mesh, spin-polarised): 8 s (2 steps) and 10 s (5 steps) on 16 vCPUs (AMD EPYC).", "r²SCAN single point (4 atoms, 9×9×9 k-mesh, spin-polarised, light settings): 19 s on 4 vCPUs (AMD EPYC).", "r²SCAN single point with band energies (4 atoms, 15×15×15 k-mesh, bands at 132 k-points, spin-polarised): 14 s on 4 vCPUs (AMD EPYC).", "r²SCAN single point with density of states (4 atoms, 13×13×13 k-mesh, spin-polarised): 14 s on 4 vCPUs (AMD EPYC).", "r²SCAN+SOC single point with density of states (4 atoms, 13×13×13 k-mesh): 11 s on 16 vCPUs (AMD EPYC).", "Together these used 24 vCPU-minutes."]}}